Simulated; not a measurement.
{"material": "InAs₀.₀₆₂₅P₀.₉₃₇₅/MgSe on InP(110)", "family": "junctions between semiconductors of different families", "design": {"substrate": "InP", "face": "110", "first": "InAs0.0625P0.9375", "second": "MgSe"}, "junction": "InAs₀.₀₆₂₅P₀.₉₃₇₅/MgSe on InP(110)", "substrate": "InP", "face": "110", "method": "VASP. Each layer is strained to the substrate's lattice and relaxed in r²SCAN+rVV10. Its band edges are HSE06's, plus the shift that spin–orbit coupling gives the valence edge in r²SCAN. A superlattice of the two, relaxed in r²SCAN, lines them up. An alloy's conduction edge is the centre of its lowest unfolded valley. Its valence edge comes from the centre of its cell's three top levels, split again by the standard three-band formula, with its parents' calculated splitting under this strain and the cell's own strength of spin–orbit coupling.", "check_against_measurements": {"summary": "Against 14 measured junctions between families, the barrier for holes missed by 0.38 eV on average and by up to 0.75. Ten have germanium or its tin alloy as one side, six of them from one laboratory, and all ten steps came out too large in size. Only two join a III–V to a II–VI, and both came out about 0.2 eV too small. The other two, with silicon and copper chloride, came out 0.6 eV too small, and silicon-rich layers were left out of these rules after that was seen. Ten were measured on (001), where the offset depends on the interface's make-up, and all were calculated on (110). Barriers for electrons missed by 0.34 on average, their changes were no better than predicting none, and the gaps weren't scored.", "properties": {"barrier for holes": {"bar": "missed, with values 0.38 eV off on average against a bar of 0.34, though its error in a change is 0.17 where predicting no change has 0.49", "least_change_taken_as_resolved": "0.65 eV"}}, "failed": {"barrier for electrons": "an error in a change of 0.34 eV, against a bar of 0.17 and 0.33 for predicting no change"}}, "limits": "The atoms are at rest and the interfaces abrupt. Each layer is taken as coherent and uniform, whether or not it could be grown so. This method's gaps are mostly too small, by up to about 0.3 eV in cubic III–V compounds, 0.5 in cubic II–VI ones and 0.9 in ZnO, so it can close a narrow gap that is really open. Real interfaces between families mix and dope each other, which is left out. Against the centre of the top levels in cells of 256 atoms, in r²SCAN without spin–orbit coupling, an alloy's valence edge was mostly within 0.04 eV, but up to 0.12 too low in alloys of very unlike anions, whose highest, partly localised level lay up to 0.18 above it. The small cell also mixes the valleys, so the conduction edge can lie 0.3 eV above the cell's lowest level, and is then uncertain by about 0.1.", "definition": "A barrier is the step in energy that a carrier meets in passing from the first layer into the second, as the mean of the superlattice's two interfaces. For electrons it is the second layer's conduction edge less the first's, and for holes the first layer's valence edge less the second's.", "barriers_eV": {"HSE06": {"electrons": 0.785, "holes": 1.514}, "HSE06 with spin–orbit coupling": {"electrons": 0.785, "holes": 1.435}}, "alignment_as_calculated": "of type I, with both carriers in the first layer", "first_layer": {"material": "InAs0.0625P0.9375", "cell": "one special quasirandom structure of 32 atoms", "unstrained_a_by_Vegards_law_A": 5.898, "mean_strain_in_plane_percent": -0.22, "strain_along_growth_axis_percent": 0.13, "mean_tensile_stress_in_plane_GPa": -0.3, "mean_bond_lengths_A": {"In–As": 2.606, "In–P": 2.548}, "band_gap_eV": {"HSE06": 1.345, "HSE06 with spin–orbit coupling": 1.313}, "HSE06_valleys_above_conduction_edge_eV": {"Γ": [0.0], "L": [0.84, 0.84, 0.81, 0.81], "X": [1.0, 1.0, 0.98], "Δ": [1.07, 1.07, 1.05]}, "splitting_of_top_two_valence_bands_from_its_parents_under_this_strain_eV": 0.015, "small_cells_own_highest_level_above_the_valence_edge_eV": -0.002, "structure_before_relaxing": {"cell_A": [[8.323, 0.0, 0.0], [0.0, 11.77, 0.0], [0.0, 0.0, 8.352]], "symbols": ["In", "As", "In", "P", "In", "P", "In", "P", "In", "P", "In", "P", "In", "P", "In", "P", "In", "P", "In", "P", "In", "P", "In", "P", "In", "P", "In", "P", "In", "P", "In", "P"], "positions_A": [[0.0, 0.0, 1.044], [0.0, 1.471, 3.132], [2.081, 2.942, 3.132], [2.081, 4.414, 1.044], [0.0, 0.0, 5.22], [0.0, 1.471, 7.308], [2.081, 2.942, 7.308], [2.081, 4.414, 5.22], [0.0, 5.885, 1.044], [0.0, 7.356, 3.132], [2.081, 8.828, 3.132], [2.081, 10.299, 1.044], [0.0, 5.885, 5.22], [0.0, 7.356, 7.308], [2.081, 8.828, 7.308], [2.081, 10.299, 5.22], [4.161, 0.0, 1.044], [4.161, 1.471, 3.132], [6.242, 2.942, 3.132], [6.242, 4.414, 1.044], [4.161, 0.0, 5.22], [4.161, 1.471, 7.308], [6.242, 2.942, 7.308], [6.242, 4.414, 5.22], [4.161, 5.885, 1.044], [4.161, 7.356, 3.132], [6.242, 8.828, 3.132], [6.242, 10.299, 1.044], [4.161, 5.885, 5.22], [4.161, 7.356, 7.308], [6.242, 8.828, 7.308], [6.242, 10.299, 5.22]]}, "structure_after_relaxing": {"cell_A": [[8.323, 0.0, 0.0], [0.0, 11.77, 0.0], [0.0, 0.0, 8.352]], "symbols": ["In", "As", "In", "P", "In", "P", "In", "P", "In", "P", "In", "P", "In", "P", "In", "P", "In", "P", "In", "P", "In", "P", "In", "P", "In", "P", "In", "P", "In", "P", "In", "P"], "positions_A": [[-0.0, -0.035, 1.002], [0.0, 1.469, 3.132], [2.122, 2.981, 3.132], [2.087, 4.424, 1.035], [-0.0, -0.035, 5.262], [-0.0, 1.473, 7.308], [2.083, 2.944, 7.308], [2.087, 4.424, 5.229], [0.0, 5.888, 1.044], [-0.0, 7.355, 3.132], [2.08, 8.828, 3.132], [2.09, 10.285, 1.038], [0.0, 5.888, 5.22], [-0.0, 7.354, 7.308], [2.086, 8.818, 7.308], [2.09, 10.285, 5.226], [4.161, 0.002, 1.042], [4.161, 1.467, 3.132], [6.201, 2.981, 3.132], [6.236, 4.424, 1.035], [4.161, 0.002, 5.222], [4.161, 1.47, 7.308], [6.24, 2.944, 7.308], [6.236, 4.424, 5.229], [4.161, 5.897, 1.039], [4.161, 7.355, 3.132], [6.242, 8.828, 3.132], [6.233, 10.285, 1.038], [4.161, 5.897, 5.226], [4.161, 7.355, 7.308], [6.236, 8.818, 7.308], [6.233, 10.285, 5.226]]}}, "second_layer": {"material": "MgSe", "cell": "four atoms", "unstrained_a_by_Vegards_law_A": 5.934, "mean_strain_in_plane_percent": -0.83, "strain_along_growth_axis_percent": 0.78, "mean_tensile_stress_in_plane_GPa": -0.6, "mean_bond_lengths_A": {"Mg–Se": 2.562}, "band_gap_eV": {"HSE06": 3.644, "HSE06 with spin–orbit coupling": 3.533}, "HSE06_valleys_above_conduction_edge_eV": {"Γ": [-0.0], "X": [0.62, 0.62, 0.6], "Δ": [0.81, 0.81, 0.79], "L": [1.65, 1.65, 1.58, 1.58]}, "r2SCAN_splitting_of_top_two_valence_bands_eV": 0.054, "structure_before_relaxing": {"cell_A": [[4.161, 0.0, 0.0], [0.0, 5.885, 0.0], [0.0, 0.0, 4.217]], "symbols": ["Mg", "Se", "Mg", "Se"], "positions_A": [[0.0, 0.0, 1.054], [0.0, 1.471, 3.163], [2.081, 2.942, 3.163], [2.081, 4.414, 1.054]]}, "structure_after_relaxing": {"cell_A": [[4.161, 0.0, 0.0], [0.0, 5.885, 0.0], [0.0, 0.0, 4.229]], "symbols": ["Mg", "Se", "Mg", "Se"], "positions_A": [[-0.0, 0.008, 1.057], [0.0, 1.463, 3.172], [2.081, 2.95, 3.172], [2.081, 4.406, 1.057]]}}, "superlattice_before_relaxing": {"cell_A": [[8.323, 0.0, 0.0], [0.0, 11.77, 0.0], [0.0, 0.0, 33.619]], "symbols": ["In", "As", "In", "P", "In", "P", "In", "P", "In", "P", "In", "P", "In", "P", "In", "P", "In", "P", "In", "P", "In", "P", "In", "P", "In", "P", "In", "P", "In", "P", "In", "P", "In", "As", "In", "P", "In", "P", "In", "P", "In", "P", "In", "P", "In", "P", "In", "P", "In", "P", "In", "P", "In", "P", "In", "P", "In", "P", "In", "P", "In", "P", "In", "P", "Mg", "Se", "Mg", "Se", "Mg", "Se", "Mg", "Se", "Mg", "Se", "Mg", "Se", "Mg", "Se", "Mg", "Se", "Mg", "Se", "Mg", "Se", "Mg", "Se", "Mg", "Se", "Mg", "Se", "Mg", "Se", "Mg", "Se", "Mg", "Se", "Mg", "Se", "Mg", "Se", "Mg", "Se", "Mg", "Se", "Mg", "Se", "Mg", "Se", "Mg", "Se", "Mg", "Se", "Mg", "Se", "Mg", "Se", "Mg", "Se", "Mg", "Se", "Mg", "Se", "Mg", "Se", "Mg", "Se", "Mg", "Se"], "positions_A": [[8.323, 11.735, 1.002], [0.0, 1.469, 3.132], [2.122, 2.981, 3.132], [2.087, 4.424, 1.035], [0.0, 11.735, 5.262], [8.323, 1.473, 7.308], [2.083, 2.944, 7.308], [2.087, 4.424, 5.229], [0.0, 5.888, 1.044], [0.0, 7.355, 3.132], [2.08, 8.828, 3.132], [2.09, 10.285, 1.038], [0.0, 5.888, 5.22], [0.0, 7.354, 7.308], [2.086, 8.818, 7.308], [2.09, 10.285, 5.226], [4.161, 0.002, 1.042], [4.161, 1.467, 3.132], [6.201, 2.981, 3.132], [6.236, 4.424, 1.035], [4.161, 0.002, 5.222], [4.161, 1.47, 7.308], [6.24, 2.944, 7.308], [6.236, 4.424, 5.229], [4.161, 5.897, 1.039], [4.161, 7.355, 3.132], [6.242, 8.828, 3.132], [6.233, 10.285, 1.038], [4.161, 5.897, 5.226], [4.161, 7.355, 7.308], [6.236, 8.818, 7.308], [6.233, 10.285, 5.226], [8.323, 11.735, 9.354], [0.0, 1.469, 11.484], [2.122, 2.981, 11.484], [2.087, 4.424, 9.387], [0.0, 11.735, 13.614], [8.323, 1.473, 15.66], [2.083, 2.944, 15.66], [2.087, 4.424, 13.581], [0.0, 5.888, 9.397], [0.0, 7.355, 11.484], [2.08, 8.828, 11.484], [2.09, 10.285, 9.39], [0.0, 5.888, 13.572], [0.0, 7.354, 15.66], [2.086, 8.818, 15.66], [2.09, 10.285, 13.578], [4.161, 0.002, 9.394], [4.161, 1.467, 11.484], [6.201, 2.981, 11.484], [6.236, 4.424, 9.387], [4.161, 0.002, 13.574], [4.161, 1.47, 15.66], [6.24, 2.944, 15.66], [6.236, 4.424, 13.581], [4.161, 5.897, 9.391], [4.161, 7.355, 11.484], [6.242, 8.828, 11.484], [6.233, 10.285, 9.39], [4.161, 5.897, 13.578], [4.161, 7.355, 15.66], [6.236, 8.818, 15.66], [6.233, 10.285, 13.578], [0.0, 0.008, 17.761], [0.0, 1.463, 19.876], [2.081, 2.95, 19.876], [2.081, 4.406, 17.761], [0.0, 0.008, 21.99], [0.0, 1.463, 24.104], [2.081, 2.95, 24.104], [2.081, 4.406, 21.99], [0.0, 0.008, 26.219], [0.0, 1.463, 28.333], [2.081, 2.95, 28.333], [2.081, 4.406, 26.219], [0.0, 0.008, 30.447], [0.0, 1.463, 32.562], [2.081, 2.95, 32.562], [2.081, 4.406, 30.447], [0.0, 5.893, 17.761], [0.0, 7.348, 19.876], [2.081, 8.835, 19.876], [2.081, 10.291, 17.761], [0.0, 5.893, 21.99], [0.0, 7.348, 24.104], [2.081, 8.835, 24.104], [2.081, 10.291, 21.99], [0.0, 5.893, 26.219], [0.0, 7.348, 28.333], [2.081, 8.835, 28.333], [2.081, 10.291, 26.219], [0.0, 5.893, 30.447], [0.0, 7.348, 32.562], [2.081, 8.835, 32.562], [2.081, 10.291, 30.447], [4.161, 0.008, 17.761], [4.161, 1.463, 19.876], [6.242, 2.95, 19.876], [6.242, 4.406, 17.761], [4.161, 0.008, 21.99], [4.161, 1.463, 24.104], [6.242, 2.95, 24.104], [6.242, 4.406, 21.99], [4.161, 0.008, 26.219], [4.161, 1.463, 28.333], [6.242, 2.95, 28.333], [6.242, 4.406, 26.219], [4.161, 0.008, 30.447], [4.161, 1.463, 32.562], [6.242, 2.95, 32.562], [6.242, 4.406, 30.447], [4.161, 5.893, 17.761], [4.161, 7.348, 19.876], [6.242, 8.835, 19.876], [6.242, 10.291, 17.761], [4.161, 5.893, 21.99], [4.161, 7.348, 24.104], [6.242, 8.835, 24.104], [6.242, 10.291, 21.99], [4.161, 5.893, 26.219], [4.161, 7.348, 28.333], [6.242, 8.835, 28.333], [6.242, 10.291, 26.219], [4.161, 5.893, 30.447], [4.161, 7.348, 32.562], [6.242, 8.835, 32.562], [6.242, 10.291, 30.447]]}, "superlattice_after_relaxing": {"cell_A": [[8.323, 0.0, 0.0], [0.0, 11.77, 0.0], [0.0, 0.0, 33.619]], "symbols": ["In", "As", "In", "P", "In", "P", "In", "P", "In", "P", "In", "P", "In", "P", "In", "P", "In", "P", "In", "P", "In", "P", "In", "P", "In", "P", "In", "P", "In", "P", "In", "P", "In", "As", "In", "P", "In", "P", "In", "P", "In", "P", "In", "P", "In", "P", "In", "P", "In", "P", "In", "P", "In", "P", "In", "P", "In", "P", "In", "P", "In", "P", "In", "P", "Mg", "Se", "Mg", "Se", "Mg", "Se", "Mg", "Se", "Mg", "Se", "Mg", "Se", "Mg", "Se", "Mg", "Se", "Mg", "Se", "Mg", "Se", "Mg", "Se", "Mg", "Se", "Mg", "Se", "Mg", "Se", "Mg", "Se", "Mg", "Se", "Mg", "Se", "Mg", "Se", "Mg", "Se", "Mg", "Se", "Mg", "Se", "Mg", "Se", "Mg", "Se", "Mg", "Se", "Mg", "Se", "Mg", "Se", "Mg", "Se", "Mg", "Se", "Mg", "Se", "Mg", "Se", "Mg", "Se", "Mg", "Se"], "positions_A": [[8.323, 11.677, 1.086], [-0.0, 1.528, 3.12], [2.122, 3.044, 3.107], [2.089, 4.428, 0.979], [0.0, 11.788, 5.255], [8.323, 1.52, 7.309], [2.083, 2.993, 7.306], [2.086, 4.469, 5.222], [0.0, 5.84, 1.147], [0.0, 7.415, 3.137], [2.08, 8.891, 3.111], [2.095, 10.274, 0.978], [0.0, 5.938, 5.222], [0.0, 7.403, 7.311], [2.086, 8.869, 7.306], [2.089, 10.333, 5.22], [4.161, -0.05, 1.142], [4.161, 1.526, 3.134], [6.2, 3.044, 3.107], [6.234, 4.428, 0.979], [4.161, 0.052, 5.224], [4.161, 1.518, 7.31], [6.24, 2.993, 7.306], [6.236, 4.469, 5.222], [4.161, 5.86, 1.13], [4.161, 7.416, 3.135], [6.242, 8.891, 3.111], [6.228, 10.274, 0.978], [4.161, 5.946, 5.226], [4.161, 7.403, 7.311], [6.237, 8.869, 7.306], [6.234, 10.333, 5.22], [8.323, 11.787, 9.363], [-0.0, 1.51, 11.505], [2.121, 3.029, 11.487], [2.087, 4.472, 9.389], [-0.0, 11.795, 13.658], [8.323, 1.472, 15.742], [2.081, 2.893, 15.557], [2.087, 4.486, 13.58], [0.0, 5.937, 9.401], [-0.0, 7.402, 11.491], [2.08, 8.878, 11.487], [2.089, 10.334, 9.392], [-0.0, 5.952, 13.595], [-0.0, 7.35, 15.718], [2.085, 8.77, 15.571], [2.09, 10.342, 13.583], [4.161, 0.051, 9.398], [4.161, 1.513, 11.492], [6.202, 3.029, 11.487], [6.236, 4.472, 9.389], [4.161, 0.063, 13.597], [4.161, 1.468, 15.714], [6.241, 2.893, 15.557], [6.235, 4.486, 13.58], [4.161, 5.948, 9.398], [4.161, 7.403, 11.496], [6.243, 8.878, 11.487], [6.233, 10.334, 9.392], [4.161, 5.966, 13.61], [4.161, 7.348, 15.737], [6.238, 8.77, 15.571], [6.233, 10.342, 13.583], [-0.0, 0.014, 17.773], [0.0, 1.423, 19.913], [2.081, 2.9, 19.899], [2.079, 4.382, 17.798], [0.0, -0.035, 22.011], [0.0, 1.429, 24.109], [2.081, 2.913, 24.105], [2.081, 4.369, 21.997], [0.0, -0.031, 26.211], [-0.0, 1.428, 28.313], [2.081, 2.91, 28.313], [2.081, 4.371, 26.21], [0.0, -0.041, 30.408], [0.0, 1.444, 32.502], [2.081, 2.956, 32.569], [2.079, 4.359, 30.419], [0.0, 5.894, 17.755], [0.0, 7.306, 19.899], [2.081, 8.785, 19.898], [2.08, 10.273, 17.8], [0.0, 5.853, 22.004], [0.0, 7.312, 24.109], [2.081, 8.797, 24.105], [2.081, 10.252, 21.997], [0.0, 5.856, 26.215], [-0.0, 7.31, 28.325], [2.081, 8.794, 28.314], [2.081, 10.254, 26.21], [-0.0, 5.841, 30.424], [0.0, 7.328, 32.523], [2.084, 8.833, 32.554], [2.08, 10.251, 30.415], [4.161, 0.013, 17.754], [4.161, 1.421, 19.9], [6.242, 2.9, 19.899], [6.244, 4.382, 17.798], [4.161, -0.033, 22.005], [4.161, 1.428, 24.109], [6.242, 2.913, 24.105], [6.242, 4.369, 21.997], [4.161, -0.029, 26.215], [4.161, 1.425, 28.325], [6.242, 2.91, 28.313], [6.242, 4.371, 26.21], [4.161, -0.041, 30.425], [4.161, 1.445, 32.528], [6.242, 2.956, 32.569], [6.243, 4.359, 30.419], [4.161, 5.887, 17.766], [4.161, 7.306, 19.904], [6.242, 8.785, 19.898], [6.242, 10.273, 17.8], [4.161, 5.852, 22.007], [4.161, 7.313, 24.109], [6.242, 8.797, 24.105], [6.241, 10.252, 21.997], [4.161, 5.855, 26.213], [4.161, 7.309, 28.321], [6.242, 8.794, 28.314], [6.242, 10.254, 26.21], [4.161, 5.834, 30.414], [4.161, 7.329, 32.502], [6.239, 8.833, 32.554], [6.242, 10.251, 30.415]]}, "run_times": ["r²SCAN+rVV10 relaxation of a strained layer in VASP, 2 runs (4 to 32 atoms): 126 to 1,291 s each on 16 vCPUs (AMD EPYC, Intel Xeon).", "r²SCAN and HSE06 levels of a strained layer in VASP, 2 runs (4 to 32 atoms): 70 to 2,753 s each on 16 vCPUs (AMD EPYC, Intel Xeon).", "r²SCAN levels of a strained layer, without and with spin–orbit coupling, in VASP, 2 runs (4 to 32 atoms): 43 to 679 s each on 16 vCPUs (AMD EPYC, Intel Xeon).", "r²SCAN relaxation of the superlattice in VASP (128 atoms): 2,875 s on 60 vCPUs (AMD EPYC)."]}